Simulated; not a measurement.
{"formula": "BaRhIn", "space_group": "P2_1/c", "property": "plasma frequency and Fermi velocity", "method": {"name": "r²SCAN", "program": "The DFT code and BoltzTraP2 26.3.1", "known_error": "In our tests on 28 metals, its plasma frequencies missed the measured ones by 13% in the median and were mostly too high, most of all in the magnets Fe and FeSn, at 1.7 and 2.6 times the measured."}, "notes": ["BoltzTraP2 interpolated the bands from 3316 irreducible k-points. The sums over the Fermi surface are at 300 K, without spin–orbit coupling. The plasma frequency is Drude's, unscreened. All electrons are taken to have one mean free path λ, which isn't calculated. Correlations that make electrons heavier are left out."], "structure": {"cell": {"a": 7.014, "b": 6.859, "c": 9.147, "beta": 126.57}, "sites": [["Ba", "4e", 0.1921, 0.1412, 0.4082], ["Rh", "4e", 0.3626, 0.6056, 0.342], ["In", "4e", 0.3137, 0.6447, 0.6089]], "relaxed_in": "r²SCAN", "starting_structure": "a calculated one from the Alexandria database"}, "values": {"plasma_frequency_eV": 2.28, "rms_fermi_velocity_1e5_m_per_s": 3.45, "resistivity_times_mean_free_path_1e-16_ohm_m2": 35.5, "lowest_plasma_frequency_eV": 1.77, "highest_plasma_frequency_eV": 2.69, "resistivity_times_mean_free_path_along_best_axis_1e-16_ohm_m2": 25.8, "resistivity_times_mean_free_path_along_worst_axis_1e-16_ohm_m2": 51.8}, "ground_state": {"method": "r²SCAN", "program": "dft", "energy_above_hull_meV_per_atom": 0, "magnetic_order": "none"}, "notes_on_the_results": {"notes": ["The plasma frequency is 2.69 eV at 7° from c, 2.29 along b and 1.77 at 7° from the normal to the bc plane, with a root mean square of 2.28. On their own k-mesh, these sums have 0.49 states per eV and atom at the Fermi level.", "The resistivity times λ is 25.8 × 10⁻¹⁶ Ω m² at 7° from c, 37.9 along b and 51.8 at 7° from the normal to the bc plane, with a harmonic mean of 35.5."]}, "run_times": {"this_property": ["r²SCAN single point with band energies, 11 runs (12 atoms, 126 k-points): from 18 s (bands at 63 k-points) to 57 s (bands at 1,106 k-points) on 16 vCPUs (AMD EPYC), summing to 6.5 min.", "BoltzTraP2, band interpolation and Boltzmann transport, 4 runs (12 atoms, 6 bands): from 2 s (63 irreducible k-points) to 8 s (1,244 irreducible k-points) on 4 vCPUs (AMD EPYC), summing to 15 s.", "BoltzTraP2, band interpolation and Boltzmann transport (12 atoms, 6 bands, 3,316 irreducible k-points): 28 s on 32 vCPUs (AMD EPYC).", "Together these used 2.0 vCPU-hours."]}}